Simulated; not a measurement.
{"formula": "U3Si", "space_group": "I4/mcm", "property": "relaxed structure and ground state", "method": {"name": "SCAN", "program": "VASP 6.6.1", "in_general": "The crystal is relaxed with density functional theory in VASP, a plane-wave PAW code, using SCAN, a meta-GGA functional, with spin. DFT starts from a learned potential's guess (PET-MAD or PET-OMat) where that lies near the starting structure, and from the starting structure too where the guess goes far. A few collinear magnetic orders are tried wherever a moment survives, and the relaxation keeps the starting symmetry unless such an order lowers it. All this is at 0 K, for perfectly ordered crystals, without zero-point energy, spin–orbit coupling, a Hubbard U or long-range dispersion forces. VASP gives the energies, forces and stresses, and our own optimiser moves the atoms and the cell, with the stress corrected for the finite cutoff.", "caveats": ["Spin–orbit coupling, which is left out, splits the 5f bands of uranium, and DFT can miss strong correlation in them, so the real states at the Fermi level may be quite different.", "In our first four compounds of uranium, SCAN in VASP lay unusually far from r²SCAN, by 0.6 to 0.9 eV per U and 3 to 5% in volume. We haven't checked whether that comes from the functional or from its PAW file, which was made for PBE."]}, "notes": ["Uranium has no stable isotope, so this crystal is radioactive."], "values": {"volume_Å3_per_atom": 18.08, "density_g_per_cm3": 17.04, "formation_energy_eV_per_atom": -0.159, "band_gap_eV": 0.0, "magnetic_order": "none"}, "structure": {"cell": {"a": 5.89, "c": 8.341}, "sites": [["U", "4b", 0, 0.5, 0.25], ["U", "8h", 0.2191, 0.7191, 0], ["Si", "4a", 0, 0, 0.25]], "relaxed_in": "SCAN", "starting_structure": "a measured one from the Crystallography Open Database", "before_relaxation": {"space_group": "I4/mcm", "cell": {"a": 6.033, "c": 8.69}, "sites": [["U", "4b", 0, 0.5, 0.25], ["U", "8h", 0.226, 0.726, 0], ["Si", "4a", 0, 0, 0.25]]}}, "measured": ["Measured at an unlisted temperature: a = 6.033 Å and c = 8.690 Å (Kimmel and Nadiv, Acta Crystallographica B 31, 1351, 1975; COD 2106537). The relaxed volume is 8.5% smaller. In the measured cell, the relaxed fractional coordinates put every atom within 0.06 Å of its measured place."], "notes_on_the_results": {"notes": ["Relaxed U₃Si: space group I4/mcm, 8 atoms in the primitive cell, 18.08 Å³ per atom, 17.04 g/cm³", "Neighbours: U1 has 8 U (4 at 2.77 and 4 at 3.13 Å) and 4 Si at 2.94 Å [cuboctahedron]. U2 has 8 U (2 at 2.77, 4 at 2.97 and 2 at 3.13 Å) and 4 Si at 2.96 Å [cuboctahedron]. Si has 12 U (4 at 2.94 and 8 at 2.96 Å) [cuboctahedron].", "Formation energy: −0.159 eV per atom, from α-U (space group Cmcm) and Si (space group Fd-3m).", "Magnetism: no moments. No lower state came from starting with parallel spins.", "Band gap (SCAN): none, so it is a metal. The density of states at the Fermi level, averaged over about 0.1 eV, is 1.88 per eV per atom. Spin–orbit coupling, which is left out, splits the 5f bands of uranium, and DFT can miss strong correlation in them, so the real states at the Fermi level may be quite different."]}, "run_times": {"this_calculation": ["VASP, SCAN single point, 4 runs (8 atoms): from 3.1 min (200 k-points, light settings) to 1.8 h (200 k-points, spin-polarised, light settings) on 4 vCPUs (AMD EPYC), summing to 2.7 h.", "The learned potential PET-OMat, finite-difference Hessian to precondition DFT's relaxation, 2 runs (8 atoms): 10 s each on 4 vCPUs (AMD EPYC).", "VASP, SCAN relaxation (8 atoms, 5×5×5 k-mesh, 5 steps): 14 min on 4 vCPUs (AMD EPYC).", "VASP, SCAN relaxation (8 atoms, 7×7×7 k-mesh, 3 steps): 9.1 min on 16 vCPUs (Intel Xeon).", "VASP, SCAN single point with band energies (8 atoms, 7×7×7 k-mesh, bands at 94 k-points): 6.1 min on 16 vCPUs (Intel Xeon).", "Together these used 16 vCPU-hours."]}}